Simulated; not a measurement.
{"formula": "MnInBrCl2", "space_group": "P2_1/m", "property": "effective masses", "method": {"name": "r²SCAN+U+rVV10 without spin–orbit coupling or phonons, as the bare bands' conductivity masses, averaged over each edge's carriers at 300 K", "program": "The DFT code and BoltzTraP2 26.3.1"}, "notes": ["A carrier's mass is the harmonic mean over directions.", "The distance to the next band is the least at one k-point, among the states within 0.1 eV of the edge.", "The masses are averaged over magnetic domains.", "Spin–orbit coupling on its heavy atoms can change the masses markedly.", "The moments are held in their order, which a real crystal may have lost at 300 K. Another order, even of nearly the same energy, can halve or double a heavy mass.", "These masses can depend strongly on the U, and with the same U two codes differed by a quarter in one of our tests. Real carriers in such a crystal may hop as small polarons, which are left out.", "The remaining notes are on the crystal's structure and ground state.", "In our tests on five chlorides and bromides, the gap in r²SCAN with a U was up to 1.5 eV too narrow.", "r²SCAN+U+rVV10 can choose the wrong magnetic order, or give one to a crystal that really has none."], "caution": "Some of these results are doubtful; see the notes after them.", "structure": {"cell": {"a": 7.991, "b": 5.1, "c": 7.369, "beta": 108.1}, "sites": [["Mn", "2e", 0.048, 0.25, 0.2048], ["In", "2e", 0.4557, 0.25, 0.7714], ["Br", "2e", 0.7997, 0.25, 0.3416], ["Cl", "2e", 0.3571, 0.25, 0.3577], ["Cl", "2e", 0.9627, 0.25, 0.8532]], "relaxed_in": "r²SCAN+U+rVV10 (U = 1.7 eV on Mn)", "starting_structure": "a calculated one from the Alexandria database"}, "values": {"electron_mass_mₑ": 0.61, "electron_masses_by_direction_mₑ": {"at 2° from the normal to the ab plane": 1.3, "across that direction": 0.48}, "electron_density_of_states_mass_mₑ": 0.64, "effective_density_of_conduction_states_at_300_K_per_cm3": 1.3e+19, "distance_to_the_next_conduction_band_of_its_spin_eV": 0.37, "hole_mass_mₑ": 4.6, "hole_masses_by_direction_mₑ": {"along b": 3.1, "at 6° from c": 4.3, "at 6° from the normal to the bc plane": 10}, "hole_density_of_states_mass_mₑ": 9.6, "effective_density_of_valence_states_at_300_K_per_cm3": 7.5e+20, "distance_to_the_next_valence_band_of_its_spin_eV": 0.01}, "ground_state": {"method": "r²SCAN+U+rVV10", "program": "dft", "energy_above_hull_meV_per_atom": 71, "magnetic_order": "antiferromagnetic"}, "notes_on_the_results": {"notes": ["The magnetic cell is twice as large as the crystal's primitive cell. That folds the bands, so the next band can be the same one, brought from another wavevector.", "A check of the slopes at some points suggests that the interpolation makes the holes about 12% too heavy.", "The remaining notes are on the crystal's structure and ground state.", "The crystal's relaxation moved far from the starting structure."], "on_the_method": {"known_error": "We have no test on magnets or on bands as narrow as its holes', whose masses depend strongly on the functional and the U, and whose real carriers often hop as small polarons."}}, "run_times": {"this_property": ["r²SCAN+U+rVV10 single point with band energies, 6 runs (20 atoms, 75 k-points, spin-polarised): from 15 s (bands at 1 k-point) to 2.8 min (bands at 320 k-points) on 16 vCPUs, summing to 7.0 min.", "BoltzTraP2, band interpolation and Boltzmann transport (20 atoms, 14 bands, 567 irreducible k-points): 8 s on 4 vCPUs (Intel Xeon).", "Together these used 1.9 vCPU-hours."]}}